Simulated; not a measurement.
{"formula": "SrPtSn", "space_group": "P2_1/c", "property": "band gap", "method": {"name": "HSE06, without phonons or spin–orbit coupling", "program": "dft", "known_error": "In our tests HSE06 closed several narrow gaps, of up to 0.3 eV, and an optical one of 0.75 eV. A zero can also be false where the real crystal has a lower symmetry."}, "values": {"band_gap_eV": 0.0, "band_gap_with_spin_orbit_eV": null}, "structure": {"cell": {"a": 6.703, "b": 6.809, "c": 8.37, "beta": 123.2}, "sites": [["Sr", "4e", 0.2111, 0.1349, 0.4204], ["Pt", "4e", 0.368, 0.5973, 0.3193], ["Sn", "4e", 0.2455, 0.6227, 0.57]], "relaxed_in": "r²SCAN", "starting_structure": "a calculated one from the Alexandria database"}, "ground_state": {"method": "r²SCAN", "program": "dft", "energy_above_hull_meV_per_atom": 0, "band_gap_eV": 0.0, "band_gap_with_spin_orbit_eV": 0.0, "magnetic_order": "none"}, "notes_on_the_results": {"notes": ["HSE06 with spin–orbit coupling wasn't run, since so plain a metal would have no gap with it either."]}, "run_times": {"this_property": ["HSE06 single point with band energies (12 atoms, 48 k-points, bands at 5 k-points): 46 s on 16 vCPUs (Intel Xeon)."]}}